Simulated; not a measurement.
{"formula": "SrCoZn3", "space_group": "Pm-3m", "property": "relaxed structure and formation energy", "method": {"name": "r²SCAN", "program": "dft", "known_error": "On magnetic metals in our tests, it missed measured formation enthalpies by 0.08 eV per atom and volumes by 2% on average. Its competing phases and elements may have used any of our builds. Put on one zero, their energies agreed within 0.13 meV per atom in nine of ten, but about one magnetic run in fifty ended in another state."}, "notes": ["A learned potential took the relaxation's first steps, and DFT finished it. No distortion of lower symmetry was looked for, except any that an order of spins or orbitals brings, so the crystal may be unstable against one.", "The hull is built from a list of measured and predicted phases of these elements, in the same method. Most of those were relaxed by a learned potential and then loosely by DFT, which in a few left the potential's cell as it was.", "In our tests the cohesive energies of 22 transition metals missed by 0.4 eV per atom on average, and a compound carries its elements' errors in proportion.", "The states at the Fermi level are averaged over about 0.1 eV.", "Our list of phases has no other structure of this formula, so none was compared.", "r²SCAN puts the magnetic metals Cr, Fe and Co too low in energy beside many of their compounds, so one that has been made can seem unstable, most of all where that element is among its competing phases. In our tests, the formation energies of CoSb, Co₂P, Zr₂Co, HfCo₂, FeGe, FeSi and Cr₃Si lay about 0.1 to 0.2 eV per atom above measured ones, but those of Pt's alloys with Cr or Fe (CrPt₃, FePt, FePt₃ and Fe₃Pt) lay about as far below."], "caution": "Some of these results are doubtful; see the notes after them.", "values": {"formation_energy_eV_per_atom": -0.076, "energy_above_hull_meV_per_atom": 126, "cohesive_energy_eV_per_atom": 2.26, "band_gap_eV": 0.0, "states_at_fermi_level_per_eV_per_atom": 0.48, "unenhanced_sommerfeld_coefficient_mJ_per_K2_per_mol_of_atoms": 1.14, "density_g_per_cm3": 5.72, "volume_Å3_per_atom": 19.9, "magnetic_order": "antiferromagnetic", "kind_of_order_is_decided_in_this_method": true, "net_moment_μB_per_formula_unit": 0.0, "dimensions_of_bonding": 3, "is_polar": false, "nearest_neighbours_Å": {"Co–Zn": 2.32, "Sr–Zn": 3.28}, "neighbours": {"Sr": "12 Zn at 3.28 Å [cuboctahedron]", "Co": "6 Zn at 2.32 Å [octahedron]", "Zn": "2 Co at 2.32 Å (180° apart), 4 Sr at 3.28 Å and 8 Zn at 3.28 Å"}, "lowest_mixture_of_other_formulas": [{"formula": "SrZn5", "space_group": "Pnma", "share_of_atoms": 0.4, "formation_energy_eV_per_atom": -0.26, "structure_is_from": "the Materials Project"}, {"formula": "SrZn2", "space_group": "Imma", "share_of_atoms": 0.4, "formation_energy_eV_per_atom": -0.246, "structure_is_from": "the Materials Project"}, {"formula": "Co", "share_of_atoms": 0.2}], "energy_above_that_mixture_meV_per_atom": 126}, "structure": {"cell": {"a": 4.634}, "sites": [["Sr", "1a", 0, 0, 0], ["Co", "1b", 0.5, 0.5, 0.5], ["Zn", "3c", 0, 0.5, 0.5]], "relaxed_in": "r²SCAN", "before_relaxation": {"source": "a calculated one from the Alexandria database", "space_group": "Pm-3m", "cell": {"a": 4.681}, "sites": [["Sr", "1a", 0, 0, 0], ["Co", "1b", 0.5, 0.5, 0.5], ["Zn", "3c", 0, 0.5, 0.5]]}}, "notes_on_the_results": {"notes": ["The formation energy is relative to fcc Sr (ferromagnetic in r²SCAN, unlike the real metal; the moments lower that metal by about 8 meV per Sr atom), ferromagnetic fcc Co (lower in r²SCAN than its usual form) and hcp Zn.", "Only some starts reach its moments, and DFT often gives such a metal moments that the real one lacks, so this one's may not be real."]}, "run_times": {"relaxation_and_ground_state": ["The learned potential PET-OMat, first guess at the structure, which DFT may not use (5 atoms): 7 s on 4 vCPUs (Intel Xeon).", "r²SCAN single point, 12 runs: from 5 s (5 atoms, 432 k-points, light settings) to 26 s (10 atoms, 216 k-points, spin-polarised, light settings) on 4 vCPUs (AMD EPYC), summing to 2.0 min.", "r²SCAN relaxation, 2 runs (5 atoms, 500 k-points, 4 steps): 9 s each on 4 vCPUs (AMD EPYC).", "r²SCAN relaxation (10 atoms, 6×6×6 k-mesh, spin-polarised, 4 steps): 8 s on 16 vCPUs (AMD EPYC).", "r²SCAN single point with band energies (10 atoms, 432 k-points, bands at 45 k-points, spin-polarised): 12 s on 16 vCPUs (AMD EPYC).", "Together these used 15 vCPU-minutes."]}}